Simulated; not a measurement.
{"formula": "C12H12N2O3", "space_group": "P-1", "property": "Bader charges", "method": {"name": "r²SCAN+rVV10, with Bader's analysis of the density", "program": "our DFT code", "known_error": "In our tests on over 100 crystals, our DFT code's and VASP's mean charges of an element differed by 0.01 e in the median, and by about 0.3 e at most, in perchlorates, where our DFT code's match a calculation with all the electrons."}, "notes": ["Sites are numbered by element in the order of the structure's list, and are given only where an element's atoms differ by 0.05 e or more.", "A Bader charge is not an oxidation state: in a salt it's usually smaller, and in an alloy it also counts how the atoms share the space.", "Our own script averages the atoms' charges, and gives any maximum of the density on a bond between two like atoms of a non-metal or metalloid to those atoms."], "caution": "The crystal's structure or ground state is in some doubt; see the notes after the results.", "values": {"mean_charges_e": {"C": 0.17, "H": 0.1, "O": -0.75, "N": -0.49}, "charges_of_unlike_sites_e": {"C1": -0.03, "C2": -0.02, "C3": 0.92, "C4": 0.0, "C5": 0.0, "C6": 0.03, "C7": 0.0, "C8": 0.48, "C9": 0.42, "C10": 0.02, "C11": 0.22, "C12": 0.03, "H1": 0.06, "H2": 0.04, "H3": 0.07, "H4": 0.03, "H5": 0.09, "H6": 0.01, "H7": 0.1, "H8": 0.02, "H9": 0.04, "H10": 0.05, "H11": 0.52, "H12": 0.13, "O1": -1.25, "O2": -0.49, "O3": -0.5, "N1": -1.35, "N2": 0.37}, "mean_basin_volumes_Å3": {"C": 9.6, "H": 5.8, "O": 16.6, "N": 10.3}}, "structure": {"cell": {"a": 7.238, "b": 7.986, "c": 10.129, "alpha": 97.37, "beta": 97.24, "gamma": 115.11}, "sites": [["C", "2i", 0.0331, 0.2749, 0.0918], ["C", "2i", 0.0424, 0.4359, 0.3257], ["C", "2i", 0.0747, 0.6704, 0.8165], ["C", "2i", 0.1418, 0.191, 0.6776], ["C", "2i", 0.1759, 0.2563, 0.8164], ["C", "2i", 0.2141, 0.3822, 0.3734], ["C", "2i", 0.24, 0.0893, 0.6248], ["C", "2i", 0.2407, 0.3199, 0.1295], ["C", "2i", 0.3141, 0.2229, 0.9064], ["C", "2i", 0.3578, 0.4155, 0.2725], ["C", "2i", 0.3808, 0.0632, 0.7159], ["C", "2i", 0.4236, 0.1304, 0.8545], ["H", "2i", 0.0562, 0.803, 1.0087], ["H", "2i", 0.0711, 0.5907, 0.6085], ["H", "2i", 0.0388, 0.223, 0.6095], ["H", "2i", 0.1124, 0.5877, 0.3248], ["H", "2i", 0.1007, 0.3383, 0.8545], ["H", "2i", 0.1454, 0.2328, 0.3792], ["H", "2i", 0.2178, 0.0398, 0.5169], ["H", "2i", 0.3023, 0.4648, 0.4743], ["H", "2i", 0.4405, 0.5672, 0.2747], ["H", "2i", 0.4771, 0.3688, 0.2984], ["H", "2i", 0.4995, 0.2991, 0.0942], ["H", "2i", 0.464, 0.8914, 0.0781], ["O", "2i", 0.2615, 0.707, 0.8506], ["O", "2i", 0.3396, 0.006, 0.2724], ["O", "2i", 0.3991, 0.8384, 0.5585], ["N", "2i", 0.3592, 0.286, 0.047], ["N", "2i", 0.4878, 0.9582, 0.6638]], "relaxed_in": "r²SCAN+rVV10", "starting_structure": "a measured one from the Crystallography Open Database"}, "ground_state": {"method": "r²SCAN+rVV10", "program": "our DFT code", "energy_above_hull_meV_per_atom": 295, "magnetic_order": "none"}, "notes_on_the_results": {"notes": ["The remaining notes are on the crystal's structure and ground state.", "Its volume ends 7% smaller than in the measured structure from which it began. The calculation leaves out thermal and zero-point expansion.", "In our tests on crystals of molecules, so narrow a gap in r²SCAN+rVV10 was typically 25 to 40% narrower than HSE06's, which may itself be too narrow."]}, "run_times": {"this_property": ["Our DFT code, r²SCAN+rVV10 single point with Bader charges (58 atoms, 75 k-points): 33 s on 16 vCPUs (AMD EPYC)."]}}